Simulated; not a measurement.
{"formula": "Cs4PbBr6", "space_group": "R-3c", "property": "the optical frequencies, with the atoms that move in each", "method": {"name": "lattice dynamics at Γ, starting from the crystal as relaxed in HSEsol", "program": "our DFT code", "run_in": "HSEsol", "as_run": ["Our DFT code calculated the vibrations at Γ by perturbation theory in HSEsol, for the relaxed crystal. The force constants come from a coarser k-mesh than usual, and are corrected by the change that r²SCAN shows between the two."], "in_general": "The harmonic frequencies at the zone centre of the primitive cell are calculated in the ground state's own method and magnetic order, for a metal or an insulator. They leave out the longitudinal shift, anharmonicity and the rest of the zone, so they can't show that a crystal is stable. Against 15 or more crystals' measurements, r²SCAN's and HSE06's highest frequency was typically 2 or 3% off, more if soft. Our DFT code gives the force constants, or VASP the forces on displaced atoms, from which our own scripts take them. The scripts impose the crystal's symmetry and the acoustic sum rule, and find the modes."}, "notes": ["Our DFT code calculated the vibrations at Γ by perturbation theory in HSEsol, for the relaxed crystal. The force constants come from a coarser k-mesh than usual, and are corrected by the change that r²SCAN shows between the two."], "values": {"lowest_optical_vibration_at_Γ_in_cm⁻¹": 21, "highest_vibration_at_Γ_without_the_longitudinal_shift_in_cm⁻¹": 125}, "structure": {"cell": {"a": 13.635, "c": 17.169}, "sites": [["Cs", "6a", 0, 0, 0.25], ["Cs", "18e", 0.3759, 0, 0.25], ["Pb", "6b", 0, 0, 0], ["Br", "36f", 0.0285, 0.1923, 0.3984]], "relaxed_in": "HSEsol", "starting_structure": "a measured one from the Crystallography Open Database"}, "notes_on_the_results": {"notes": ["Optical vibrations at Γ in cm⁻¹, each with the element that has the largest share of its kinetic energy: 21 (×2, 66% Cs), 33 (×2, 46% Br), 35 (80% Cs), 37 (41% Pb), 38 (53% Cs), 38 (×2, 68% Cs), 39 (×2, 78% Cs), 40 (77% Cs), 42 (×2, 98% Cs), 43 (58% Br), 44 (51% Cs), 46 (×2, 60% Cs), 47 (×2, 74% Cs), 49 (68% Br), 50 (59% Br), 50 (57% Cs), 53 (×2, 48% Cs), 54 (81% Br), 56 (×2, 77% Cs), 58 (×2, 79% Br), 58 (63% Cs), 60 (71% Br), 61 (×2, 81% Br), 63 (×2, 65% Br), 66 (×2, 67% Br), 68 (84% Cs), 71 (×2, 86% Br), 74 (×2, 96% Br), 79 (×2, 70% Br), 80 (×2, 75% Br), 84 (99% Br), 84 (99% Br), 85 (56% Br), 92 (×2, 50% Pb), 92 (55% Cs), 98 (37% Cs), 101 (51% Pb), 104 (×2, 99% Br), 106 (×2, 55% Br), 110 (×2, 97% Br), 123 (99% Br), 125 (100% Br). In a polar crystal these are the transverse frequencies.", "Each element's frequency in cm⁻¹, if one of its atoms moved in every primitive cell, all in step, with the other atoms held, as a root mean square over sites and directions: Cs 52, Pb 74 and Br 76. The root mean square of all the frequencies at Γ, with the three acoustic ones as zero, is 68 cm⁻¹."]}, "run_times": {"this_calculation": ["Our DFT code, HSEsol DFPT Γ-point phonons with their ground state (22 atoms, 4 k-points): 6.8 min on 32 vCPUs (AMD EPYC).", "Our DFT code, r²SCAN DFPT Γ-point phonons with their ground state, 2 runs (22 atoms): 33 s (4 k-points) and 74 s (3×3×3 k-mesh) on 16 vCPUs.", "Together these used 4.1 vCPU-hours."]}}